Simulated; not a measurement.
{"material": "AlN with Sr on 4.17% of the cation sites and Zr on 4.17% of the cation sites, stress-free", "series": ["AlN with 2 X on cation sites and 2 Zr on cation sites, in a cell of 48 formula units, stress-free: the element X changes", "AlN with 2 Sr on cation sites and 2 X on cation sites, in a cell of 48 formula units, stress-free: the element X changes", "AlN with n Sr on cation sites and n Zr on cation sites, in a cell of 48 formula units, stress-free: the number n changes"], "method": "Plane-wave PAW DFT in our DFT code, with static nuclei, in a neutral periodic cell of 48 formula units, Al44Sr2Zr2N48. Structures were searched with the learned potential PET-MAD, which also proposed the steps, and relaxed on r²SCAN+rVV10's forces at the k-point (¼, ¼, ¼). Values in r²SCAN, PBEsol and LDA are each relaxed again in that functional, on its own lattice, and HSE06's are single points on the r²SCAN+rVV10 structures. Energies, gaps and charges are taken on four k-points that include Γ, after a search for lower electronic states, which also tries spin in the main method, and in the others if the gap is narrow. A gap is between the last filled and the first empty level there, a defect's included. The smooth cutoff is centred at 570 eV, or 510 eV in HSE06. The cell's size and c/a are free, and it keeps its hexagonal or cubic shape. The cations are in one fixed quasi-random arrangement. Coordinations are Hoppe's effective ones, with their weighted bond lengths. The layered structure is the wurtzite's own cell, relaxed with each column's mean buckling held at zero, so it needn't be a minimum. Rock salt and zinc blende have a quasi-random arrangement of their own. Two cells' levels are lined up by the mean electrostatic potential at their N atoms. There is no vibrational, surface or interface energy.", "known_errors": ["The checks against measurements give mean differences, for r²SCAN+rVV10 unless another method is named. Our marks were set beforehand. A value's is in brackets, and changes between compositions or stresses have to be within 50% of their size, with 80% going the right way.", "The lattice constant a, against AlScN and GaScN films: 0.8% off on 13 values (mark 1%); the changes are 31% off; 9 of 9 go the right way. This met our marks.", "The ratio c/a, against AlScN, AlBN, GaScN and ZnMgO films: 0.9% off on 20 values (mark 1.5%); the changes are 33% off; 12 of 12 go the right way. This met our marks.", "The HSE06 gap, against AlScN, AlBN, AlYN and ZnMgO films: 12% off on 13 values (mark 10%); the changes are 39% off; 7 of 8 go the right way. This missed our marks.", "The dopant's share past which rock salt is lower than wurtzite, against where it first appears in films: 33% off on 4 values (mark 25%). This missed our marks. It's 49% against 35 to 40% in AlScN, 37% against 58% in ZnMgO, and 19% against 30% in AlCrN.", "Other dopants weren't checked, nor the effects of vacancies or strain.", "VASP's r²SCAN+rVV10 differs by 1% on 7 energies (of 339 meV per formula unit on average).", "In undoped crystals, on 33 energies (of 350 meV per formula unit on average), the differences from the RPA are 3% for r²SCAN+rVV10, 5% for r²SCAN, 9% for PBEsol, 6% for LDA and 4% for HSE06.", "A doped cell's stress-free phases are searched twice, the second time harder. So a lower form may remain.", "Another quasi-random arrangement of the dopants changed 36 energies between phases by 5% on average, and 27 meV per formula unit at most."], "energy_over_the_wurtzite_phase_meV_per_formula_unit": {"layered hexagonal (held flat)": {"r²SCAN+rVV10": 237.6, "r²SCAN": 246.8, "PBEsol": 196.3, "LDA": 195.0, "HSE06": 232.8, "methods_agree_on_the_sign": "yes"}, "rock salt": {"r²SCAN+rVV10": 364.9, "r²SCAN": 406.2, "PBEsol": 264.1, "LDA": 254.5, "HSE06": 355.9, "methods_agree_on_the_sign": "yes"}, "zinc blende": {"r²SCAN+rVV10": 74.4, "r²SCAN": 74.4, "PBEsol": 69.2, "LDA": 70.5, "HSE06": 78.8, "methods_agree_on_the_sign": "yes"}}, "lowest_of_these": {"r²SCAN+rVV10": "wurtzite", "r²SCAN": "wurtzite", "PBEsol": "wurtzite", "LDA": "wurtzite", "HSE06": "wurtzite"}, "changes": {"from": "AlN, stress-free", "the layered hexagonal (held flat) phase's energy over the wurtzite phase's, in meV per formula unit": {"r²SCAN+rVV10": 20.2, "r²SCAN": 19.4, "PBEsol": 11.6, "LDA": 13.8, "HSE06": 16.9, "methods_agree_on_the_sign": "yes"}, "the rock salt phase's energy over the wurtzite phase's, in meV per formula unit": {"r²SCAN+rVV10": 64.0, "r²SCAN": 64.0, "PBEsol": 55.4, "LDA": 60.5, "HSE06": 65.5, "methods_agree_on_the_sign": "yes"}, "the zinc blende phase's energy over the wurtzite phase's, in meV per formula unit": {"r²SCAN+rVV10": 26.5, "r²SCAN": 26.1, "PBEsol": 24.7, "LDA": 25.4, "HSE06": 26.5, "methods_agree_on_the_sign": "yes"}, "the wurtzite phase's gap, in eV": {"r²SCAN+rVV10": -1.25, "r²SCAN": -1.25, "PBEsol": -1.04, "LDA": -1.27, "HSE06": -1.16, "methods_agree_on_the_sign": "yes"}, "the wurtzite phase's last filled and first empty levels, in eV": {"HSE06": [0.67, -0.49]}}, "phases": {"wurtzite": {"search": "PET-MAD relaxed 51 starts, of which 51 kept this phase, and r²SCAN+rVV10 refined 2.", "r²SCAN+rVV10": {"a_A": 3.163, "c_A": 5.025, "c_over_a": 1.589, "mean_u": 0.3842, "least_and_most_buckling_of_a_column_A": [0.3, 0.67], "volume_per_cation_site_A3": 21.76, "by_element": {"Al": {"coordination": 4.0, "bond_A": 1.899, "bader_charge_e": 2.5}, "Sr": {"coordination": 4.0, "bond_A": 2.354, "bader_charge_e": 1.4}, "Zr": {"coordination": 4.0, "bond_A": 2.06, "bader_charge_e": 2.31}, "N": {"coordination": 3.8, "bond_A": 1.904, "bader_charge_e": -2.44}}}, "r²SCAN": {"a_A": 3.166, "c_A": 5.032}, "PBEsol": {"a_A": 3.17, "c_A": 5.03}, "LDA": {"a_A": 3.146, "c_A": 4.989}, "gap_eV": {"r²SCAN+rVV10": 3.64, "r²SCAN": 3.65, "PBEsol": 3.07, "LDA": 3.15, "HSE06": 4.47}}, "layered hexagonal (held flat)": {"r²SCAN+rVV10": {"a_A": 3.347, "c_A": 4.246, "c_over_a": 1.269, "mean_u": 0.5, "least_and_most_buckling_of_a_column_A": [0.0, 0.0], "volume_per_cation_site_A3": 20.59, "by_element": {"Al": {"coordination": 4.5, "bond_A": 1.952, "bader_charge_e": 2.52}, "Sr": {"coordination": 5.0, "bond_A": 2.306, "bader_charge_e": 1.35}, "Zr": {"coordination": 4.8, "bond_A": 2.105, "bader_charge_e": 2.33}, "N": {"coordination": 4.4, "bond_A": 1.959, "bader_charge_e": -2.46}}}, "r²SCAN": {"a_A": 3.35, "c_A": 4.254}, "PBEsol": {"a_A": 3.358, "c_A": 4.243}, "LDA": {"a_A": 3.333, "c_A": 4.202}, "gap_eV": {"r²SCAN+rVV10": 2.68, "r²SCAN": 2.7, "PBEsol": 2.3, "LDA": 2.28, "HSE06": 3.48}, "last_filled_and_first_empty_levels'_shifts_from_the_wurtzite_phase_eV": {"HSE06": [0.62, -0.37]}}, "rock salt": {"search": "PET-MAD relaxed 51 starts, of which 51 kept this phase, and r²SCAN+rVV10 refined 2.", "r²SCAN+rVV10": {"a_A": 4.132, "volume_per_cation_site_A3": 17.64, "by_element": {"Al": {"coordination": 5.8, "bond_A": 2.037, "bader_charge_e": 2.53}, "Zr": {"coordination": 6.0, "bond_A": 2.159, "bader_charge_e": 2.38}, "Sr": {"coordination": 6.0, "bond_A": 2.312, "bader_charge_e": 1.35}, "N": {"coordination": 5.7, "bond_A": 2.045, "bader_charge_e": -2.48}}}, "r²SCAN": {"a_A": 4.138}, "PBEsol": {"a_A": 4.139}, "LDA": {"a_A": 4.105}, "gap_eV": {"r²SCAN+rVV10": 2.91, "r²SCAN": 2.94, "PBEsol": 2.41, "LDA": 2.38, "HSE06": 3.72}, "last_filled_and_first_empty_levels'_shifts_from_the_wurtzite_phase_eV": {"HSE06": [0.37, -0.37]}}, "zinc blende": {"search": "PET-MAD relaxed 51 starts, of which 51 kept this phase, and r²SCAN+rVV10 refined 2.", "r²SCAN+rVV10": {"a_A": 4.437, "volume_per_cation_site_A3": 21.84, "by_element": {"Al": {"coordination": 4.0, "bond_A": 1.9, "bader_charge_e": 2.49}, "Zr": {"coordination": 4.0, "bond_A": 2.057, "bader_charge_e": 2.27}, "Sr": {"coordination": 4.0, "bond_A": 2.327, "bader_charge_e": 1.38}, "N": {"coordination": 3.8, "bond_A": 1.905, "bader_charge_e": -2.43}}}, "r²SCAN": {"a_A": 4.443}, "PBEsol": {"a_A": 4.446}, "LDA": {"a_A": 4.411}, "gap_eV": {"r²SCAN+rVV10": 2.28, "r²SCAN": 2.32, "PBEsol": 1.8, "LDA": 1.81, "HSE06": 2.96}, "last_filled_and_first_empty_levels'_shifts_from_the_wurtzite_phase_eV": {"HSE06": [0.57, -0.94]}}}, "r²SCAN+rVV10_structure_of_the_wurtzite_phase": {"cell_A": [[9.488, 0.0, 0.0], [0.0, 10.955, 0.0], [0.0, 0.0, 10.049]], "fractional_positions": {"Al": "0.9982 0.0026 0.0011; 0.1648 0.2516 0.9977; 0.0006 0.1671 0.2495; 0.1556 0.4136 0.2470; 0.9975 0.9979 0.4993; 0.1598 0.2540 0.4990; 0.9992 0.1669 0.7488; 0.1603 0.4185 0.7503; 0.9984 0.5004 0.9984; 0.1637 0.7486 0.0005; 0.0041 0.6662 0.2518; 0.1610 0.9167 0.2458; 0.9904 0.4996 0.5047; 0.1581 0.7532 0.5009; 0.0000 0.6654 0.7500; 0.1604 0.9155 0.7612; 0.3320 0.0001 0.9927; 0.5022 0.2459 0.0114; 0.3295 0.1739 0.2451; 0.5057 0.4101 0.2340; 0.5056 0.2476 0.4911; 0.3322 0.1596 0.7574; 0.3293 0.5023 0.0154; 0.4966 0.7494 0.9936; 0.3265 0.6760 0.2493; 0.5018 0.9207 0.2427; 0.5068 0.7523 0.5059; 0.3253 0.6715 0.7484; 0.5017 0.9150 0.7606; 0.6697 0.0005 0.9994; 0.8329 0.2487 0.9983; 0.6714 0.1625 0.2507; 0.8391 0.4111 0.2528; 0.6741 0.9944 0.4982; 0.8333 0.2464 0.5001; 0.6651 0.1567 0.7445; 0.8366 0.4160 0.7508; 0.6720 0.4991 0.0068; 0.8386 0.7538 0.9951; 0.8390 0.9228 0.2518; 0.6800 0.4979 0.5040; 0.8385 0.7528 0.5061; 0.6737 0.6689 0.7507; 0.8366 0.9178 0.7503", "Sr": "0.3391 0.0079 0.5013; 0.4960 0.4091 0.7590", "Zr": "0.3297 0.4972 0.4771; 0.6672 0.6743 0.2493", "N": "0.9990 0.0051 0.1885; 0.1612 0.2523 0.1846; 0.9996 0.1641 0.4412; 0.1400 0.4139 0.4339; 0.0009 0.0017 0.6915; 0.1675 0.2504 0.6923; 0.9997 0.1676 0.9385; 0.1682 0.4192 0.9428; 0.9968 0.5018 0.1880; 0.1635 0.7489 0.1881; 0.9965 0.6621 0.4427; 0.1380 0.9043 0.4281; 0.9983 0.4990 0.6939; 0.1611 0.7545 0.6922; 0.9996 0.6654 0.9396; 0.1600 0.9142 0.9509; 0.3310 0.0031 0.1941; 0.5055 0.2414 0.1962; 0.3287 0.2112 0.4238; 0.5233 0.4144 0.4379; 0.3294 0.9921 0.7375; 0.4959 0.2106 0.6722; 0.3344 0.1724 0.9473; 0.4989 0.4181 0.9963; 0.3278 0.5028 0.2122; 0.4851 0.7547 0.1806; 0.3342 0.6847 0.4380; 0.5352 0.8988 0.4232; 0.3012 0.5161 0.6759; 0.4999 0.7487 0.6966; 0.3307 0.6643 0.9407; 0.5049 0.9155 0.9489; 0.6721 0.9994 0.1870; 0.8346 0.2484 0.1895; 0.6718 0.1602 0.4386; 0.8358 0.4111 0.4406; 0.6688 0.9910 0.6907; 0.8307 0.2484 0.6910; 0.6653 0.1671 0.9378; 0.8330 0.4151 0.9417; 0.6769 0.4948 0.1958; 0.8484 0.7589 0.1864; 0.6724 0.6645 0.4532; 0.8366 0.9148 0.4412; 0.6946 0.5129 0.6863; 0.8381 0.7538 0.6950; 0.6688 0.6665 0.9477; 0.8348 0.9187 0.9395"}}, "run_times": ["one phase's search with PET-MAD, and its r²SCAN+rVV10 relaxations in our DFT code, 6 runs (96 atoms): 100 to 253 s each on 8 vCPUs (AMD EPYC 9755, Intel Xeon).", "one route's r²SCAN+rVV10 relaxations and elastic bands in our DFT code, with starts and steps from PET-MAD (96 atoms): 553 s on 8 vCPUs (AMD EPYC 9755).", "r²SCAN+rVV10 single points in our DFT code, with a search for lower electronic states and Bader charges (96 atoms): 537 s on 8 vCPUs (AMD EPYC 9755).", "the phases, bands and saddle relaxed again in r²SCAN, in our DFT code, with steps from PET-MAD (96 atoms): 361 s on 8 vCPUs (AMD EPYC 9755).", "r²SCAN single points in our DFT code, with a search for lower electronic states (96 atoms): 240 s on 8 vCPUs (AMD EPYC 9755).", "the phases, bands and saddle relaxed again in PBEsol, in our DFT code, with steps from PET-MAD (96 atoms): 294 s on 8 vCPUs (AMD EPYC 9755).", "PBEsol single points in our DFT code, with a search for lower electronic states (96 atoms): 54 s on 8 vCPUs (AMD EPYC 9755).", "the phases, bands and saddle relaxed again in LDA, in our DFT code, with steps from PET-MAD (96 atoms): 294 s on 8 vCPUs (AMD EPYC 9755).", "LDA single points in our DFT code, with a search for lower electronic states (96 atoms): 50 s on 8 vCPUs (AMD EPYC 9755).", "HSE06 single points in our DFT code, with a search for lower electronic states (96 atoms): 33 s on one H100."]}